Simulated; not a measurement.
{"formula": "CaOs2P2", "space_group": "I4/mmm", "property": "orbital make-up of the electronic states", "method": {"name": "r²SCAN, with Löwdin's projections of the states", "program": "our DFT code", "known_error": "In our tests on 61 crystals, our DFT code and VASP agreed within 0.05 eV on a centre and 1 point on a share nine times in ten, but another choice of orbitals often changes a share by 10 to 60% of itself, and typically moves a centre by 0.1 eV, or by 0.3 for an early metal's d and 0.7 for a metal's p."}, "notes": ["Our DFT code projects the states on free atoms' orbitals, made orthogonal by Löwdin's method, and our own script averages over energy, so counts and shares are approximate.", "A shell's centre is the mean energy of the middle 80% of its filled states, over all its element's atoms, and its marks are the means around their 10% and 90% points. Its count includes its share of the bonds, so a formally empty shell has one too.", "Energies are from the Fermi level, and states are counted down to −12 eV, or −17 for P 3p. A shell may have gaps between its marks, so its centre is a mean and needn't be a level. Weight in a distant band can pull a mark far out, and the centre too.", "Densities of states are of both spins, and are converged to about 5%, except beside narrow peaks and in dips. Those at the Fermi level are averaged over about 0.1 eV, so beside a steep edge they take in its tail.", "The rest of the states lies in shells that aren't named, such as most elements' outer s, or in no orbital, as between the atoms. Most metals' empty p shells aren't projected on, so their neighbours' counts and shares take in part of that weight.", "The empty d shell of Ca is projected on for the shares, and not for the counts.", "The d shell of Ca is wide enough to take in part of the neighbours' states, so its weight at the Fermi level can be too high.", "These states are calculated without spin–orbit coupling, which would split Os 5d."], "structure": {"cell": {"a": 4.083, "c": 9.737}, "sites": [["Ca", "2a", 0, 0, 0], ["Os", "4d", 0, 0.5, 0.25], ["P", "4e", 0, 0, 0.3667]], "relaxed_in": "r²SCAN", "starting_structure": "a calculated one, made by putting other elements into a structure from the Materials Project or the Crystallography Open Database and relaxing it with the learned potential PET-OMat"}, "values": {"filled_shells": {"Os 5d": {"electrons_per_atom": 7.2, "centre_eV": -3.32, "lower_mark_eV": -6.5, "upper_mark_eV": -1.0}, "P 3p": {"electrons_per_atom": 3.5, "centre_eV": -5.65, "lower_mark_eV": -7.7, "upper_mark_eV": -2.7}}, "states_at_the_fermi_level_per_eV_per_atom": 0.26, "mean_states_per_eV_per_atom_in_ranges_from_the_fermi_level": {"−1.5 to 0 eV": 0.47, "−0.3 to 0 eV": 0.29, "0 to 0.3 eV": 0.26, "0 to 1.5 eV": 0.3}, "shares_at_the_fermi_level_percent": {"Os 5d": 47, "P 3p": 17, "Ca 3d": 12, "the rest": 25}, "states_at_the_fermi_level_per_eV_per_atom_of_its_element": {"Ca 3d": 0.15, "Os 5d": 0.3, "P 3p": 0.11}}, "ground_state": {"method": "r²SCAN", "program": "our DFT code", "energy_above_hull_meV_per_atom": 0, "magnetic_order": "none"}, "notes_on_the_results": {"notes": ["Within 1.5 eV of the Fermi level the density of states, per eV and atom and averaged over about 0.1 eV, is highest (0.69) at −0.65 eV. Within 1.5 eV of the Fermi level it is lowest (0.24) at +0.70 eV."]}, "run_times": {"this_property": ["Our DFT code, r²SCAN single point with density of states, 2 runs (5 atoms, 10×10×10 k-mesh, 17×17×17 k-mesh for the density of states): 37 to 52 s each on 4 vCPUs (Intel Xeon).", "Of these, the runs added for the analysis of the shells (methods run: r²SCAN) used 3.5 vCPU-minutes.", "Of these, the runs added for the analysis of the Fermi level (methods run: r²SCAN) used 2.5 vCPU-minutes.", "A calculation may also rest on runs that weren't added for it."]}}